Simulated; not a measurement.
{"formula": "MgMnSb2S4Br2", "space_group": "C2/m", "property": "band gap", "method": {"name": "HSE06, without phonons or spin–orbit coupling, but for the values that name the coupling", "program": "dft", "known_error": "We have no test on such magnets, and in our tests on 44 magnetic insulators of 3d metals HSE06 missed the measured gap by 0.7 eV on average."}, "notes": ["Whether the gap is direct is judged in the zone of the magnetic cell, which is twice as large as the crystal's primitive cell and folds its bands.", "That is with the moments along c, and is only an estimate, since a magnet's band edges may be other states in the two methods.", "The remaining notes are on the crystal's structure and ground state.", "A non-collinear magnetic order, of which none was calculated, may be lower.", "r²SCAN+rVV10 can choose the wrong magnetic order, or give one to a crystal that really has none."], "structure": {"cell": {"a": 12.587, "b": 3.834, "c": 9.543, "beta": 91.45}, "sites": [["Mg", "2a", 0, 0, 0], ["Mn", "2c", 0, 0, 0.5], ["Sb", "4i", 0.2906, 0, 0.6907], ["S", "4i", 0.0738, 0, 0.2592], ["S", "4i", 0.3609, 0, 0.4495], ["Br", "4i", 0.3668, 0, 0.0669]], "relaxed_in": "r²SCAN+rVV10", "starting_structure": "a calculated one from the Open Quantum Materials Database"}, "values": {"band_gap_eV": 2.33, "gap_type": "indirect", "least_direct_gap_eV": 2.4, "band_gap_with_spin_orbit_eV": 2.28}, "ground_state": {"method": "r²SCAN+rVV10", "program": "dft", "energy_above_hull_meV_per_atom": 0, "band_gap_eV": 1.68, "band_gap_with_spin_orbit_eV": 1.63, "magnetic_order": "antiferromagnetic"}, "notes_on_the_results": {"notes": ["The gap with spin–orbit coupling is HSE06's, less the 0.05 eV that the coupling takes from the gap in r²SCAN+rVV10 on this structure."]}, "run_times": {"this_property": ["HSE06 single point with band energies (20 atoms, 24 k-points, bands at 6 k-points, spin-polarised): 48 s on 32 vCPUs (Intel Xeon)."]}}